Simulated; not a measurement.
{"formula": "MgIn2S4", "space_group": "Pnma", "property": "electric field gradients and quadrupole couplings", "method": {"name": "r²SCAN", "program": "dft", "known_error": "In our tests on 74 crystals, 83 quadrupole couplings of various elements lay typically 10% from the measured ones, and within 25% four times in five, though small ones can be far off."}, "notes": ["The gradients are for atoms at rest. Vzz is the tensor's principal value of largest size. A coupling is the size of eQVzz/h, for the isotope's tabulated quadrupole moment Q (Stone, IAEA, INDC(NDS)-0833, 2021). A site's number counts its element's sites in the structure's order.", "Spin–orbit coupling is left out, which can move the gradients at and beside In. In our tests it moved some heavy elements' by next to nothing, and Bi's in Bi₂Se₃ by over half.", "The remaining notes are on the crystal's structure and ground state.", "The gap in r²SCAN is typically 20 to 30% too narrow, by our tests."], "caution": "Some of these results are doubtful; see the notes after them.", "structure": {"cell": {"a": 12.9, "b": 7.681, "c": 6.367}, "sites": [["Mg", "4c", 0.2283, 0.25, 0.4926], ["In", "4a", 0, 0, 0], ["In", "4c", 0.4031, 0.25, 0.9254], ["S", "4c", 0.0762, 0.25, 0.7515], ["S", "4c", 0.4048, 0.25, 0.3054], ["S", "8d", 0.1689, 0.001, 0.2354]], "relaxed_in": "r²SCAN", "starting_structure": "a calculated one from the Alexandria database"}, "values": {"sites": {"Mg": {"Vzz_1e21_V_per_m2": -0.73, "asymmetry": 0.3, "isotope": "25Mg", "quadrupole_coupling_size_MHz": 3.51, "highest_NQR_line_MHz": 1.04}, "In1": {"Vzz_1e21_V_per_m2": 3.49, "asymmetry": 0.7, "Vzz_axis": "towards a neighbouring S", "isotope": "115In", "quadrupole_coupling_size_MHz": 65.2, "highest_NQR_line_MHz": 10.4}, "In2": {"Vzz_1e21_V_per_m2": 6.24, "asymmetry": 0.45, "Vzz_axis": "at 80° to its shortest bond (to S)", "isotope": "115In", "quadrupole_coupling_size_MHz": 116, "highest_NQR_line_MHz": 19.1}, "S1": {"Vzz_1e21_V_per_m2": 2.16, "asymmetry": 0.16, "isotope": "33S", "quadrupole_coupling_size_MHz": 3.62, "highest_NQR_line_MHz": 1.82}, "S2": {"Vzz_1e21_V_per_m2": 7.81, "asymmetry": 0.62, "isotope": "33S", "quadrupole_coupling_size_MHz": 13.1, "highest_NQR_line_MHz": 6.96}, "S3": {"Vzz_1e21_V_per_m2": -5.97, "asymmetry": 0.89, "isotope": "33S", "quadrupole_coupling_size_MHz": 10.0, "highest_NQR_line_MHz": 5.63}}}, "ground_state": {"method": "r²SCAN", "program": "dft", "energy_above_hull_meV_per_atom": 27, "magnetic_order": "none"}, "notes_on_the_results": {"notes": ["By Löwdin's projections, In1's p orbital along the axis of Vzz holds 0.50 electrons, and the two across it 0.52 each on average; In2's p orbital along the axis of Vzz holds 0.49 electrons, and the two across it 0.53 each on average. These counts move charge from anions to cations, so they compare only between sites with like neighbours, and to about 0.03 electron. In our tests an imbalance of under 0.2 electron followed the gradient poorly.", "Where the asymmetry is near 1, Vzz's sign and axis say little.", "The remaining notes are on the crystal's structure and ground state.", "The crystal lies 27 meV per atom above another structure of this formula, one from the Materials Project in space group Fd-3m."]}, "run_times": {"this_property": ["r²SCAN single point with electric field gradients (28 atoms, 72 k-points): 12 s on 16 vCPUs (Intel Xeon).", "r²SCAN single point (28 atoms, 72 k-points): 18 s on 16 vCPUs (Intel Xeon).", "Together these used 8.0 vCPU-minutes."]}}